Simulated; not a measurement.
{"series": "Crystals of M(C9H18N2O)2 (C9H18N2O is CC1(C)C[N-]CCOCC[N-]C1)", "what_changes": "the metal M, or the crystal's form", "about": "These values are gathered from the members' own records, and the series may have further members that aren't given here. A pair of members is compared in the methods that have both. The methods disagree on it if two put it in opposite orders, each by more than any stated margin, and it's otherwise too close to tell if one is within that margin. Signs are counted likewise. A percentage is null where the mean size is within the margin. Agreement between methods doesn't show that they're right.", "quantities": [{"quantity": "the static energy of sublimation, in kJ/mol", "methods_and_checks": ["Plane-wave PAW DFT in VASP 6.6.1, at 520 eV, without spin–orbit coupling. rev-vdW-DF2 relaxed the crystal, with its cell and in its starting symmetry unless a mode at Γ proved clearly unstable, and the free molecule. r²SCAN-D4, r²SCAN+rVV10 and, in all but the dearest crystals, PBE0-D4 are single points on those structures. The compound is taken to stay this crystal and to evaporate whole: melting, other crystal forms, the loss of a ligand and decomposition weren't calculated, so a value doesn't show that it can be sublimed. In a check against measurements, rev-vdW-DF2 met our marks for enthalpies and temperatures, but missed our mark for changes between like compounds. They're mostly halides, carbonyls, cyclopentadienyls and β-diketonates, with no amide or alkoxide. Some vibrations, single points and gases' shapes were redone after its first scores. On 69 measured crystals the enthalpy's mean error was 13% in rev-vdW-DF2, 13% in r²SCAN-D4, 19% in r²SCAN+rVV10 and 11% in PBE0-D4, with biases of +8%, +3%, +17% and +3%. Part of that is the measurements', as two of one compound differ by 13% on average, in the 39 that have several. In rev-vdW-DF2 the change between 92 like pairs was off by 14 kJ/mol (81% of its mean size), with the right sign in 40 of the 53 changes of 10 kJ/mol or more. On 29, the kelvins at which a measured pressure is reached were off by 8%, 12%, 8% and 12%, in that order of methods, and the pressures by a mean 1.0, 1.6, 1.0 and 1.7 powers of ten. For the 16 metal-organics, hypothetical packings included, log10 of the calculated pressure over the measured one averaged +1.2, +1.9, +0.1 and +2.4, and 9 M(acac)3's entropies of sublimation were 12 to 20% too high, which r²SCAN+rVV10's high enthalpies offset. Hypothetical packings were off by 24% in 25 enthalpies and 15% in 6 temperatures, in rev-vdW-DF2. The worst temperature, ZrBr4's, was off by -44%."], "members": [{"member": "Ti(C9H18N2O)2 in P2_1/c, hypothetical, packed as its analogue in COD 7008168", "rev-vdW-DF2": 136.0, "r²SCAN-D4": 122.5, "r²SCAN+rVV10": 145.6, "PBE0-D4": 110.9}, {"member": "Zr(C9H18N2O)2 in P2_1/c, COD 7008168", "rev-vdW-DF2": 143.1, "r²SCAN-D4": 128.1, "r²SCAN+rVV10": 152.8, "PBE0-D4": 116.3}], "agreement": {"margin": 2.0, "all methods": {"on_each_member's_sign": {"agree": 2, "disagree": 0}, "on_each_pair's_order": {"agree": 1, "disagree": 0}}, "r²SCAN-D4 against rev-vdW-DF2": {"on_each_member's_sign": {"agree": 2, "disagree": 0}, "on_each_pair's_order": {"agree": 1, "disagree": 0}, "mean_difference": -14.2, "mean_absolute_difference_as_percent_of_the_mean_size": 10.2, "mean_absolute_difference_in_changes_between_members_as_percent_of_their_mean_size": 21.1}, "r²SCAN+rVV10 against rev-vdW-DF2": {"on_each_member's_sign": {"agree": 2, "disagree": 0}, "on_each_pair's_order": {"agree": 1, "disagree": 0}, "mean_difference": 9.65, "mean_absolute_difference_as_percent_of_the_mean_size": 6.9, "mean_absolute_difference_in_changes_between_members_as_percent_of_their_mean_size": 1.4}, "PBE0-D4 against rev-vdW-DF2": {"on_each_member's_sign": {"agree": 2, "disagree": 0}, "on_each_pair's_order": {"agree": 1, "disagree": 0}, "mean_difference": -25.9, "mean_absolute_difference_as_percent_of_the_mean_size": 18.6, "mean_absolute_difference_in_changes_between_members_as_percent_of_their_mean_size": 23.9}}}]}